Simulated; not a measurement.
{"formula": "Cu2Au6In", "space_group": "C2/m", "property": "optical response and colour of a metal", "method": {"name": "r²SCAN", "program": "dft", "known_error": "In our tests on 21 metals, its reflectance near 633 nm missed the measured one by 4 percentage points in the median, but by 19 to 28 in copper, TiN and AuAl₂, and in an earlier test by 38 in VN."}, "notes": ["The spectrum is that of independent particles, without local fields or spin–orbit coupling. The free electrons' damping isn't calculated, but taken as 0.1 eV. The transitions between bands are smeared by 0.1 eV, and their lifetimes, which would smooth peaks and dips, are left out.", "A reflectance is a flat surface's at normal incidence, and the colour is that of its mirror reflection in daylight. They and ε are means over polarisations. The film is free-standing and has that mean ε, and the sunlight is AM1.5G. The sphere is far smaller than the wavelength, and a value for a range is a mean over photon energy.", "r²SCAN puts the filled d bands of Cu and Au too high, so any transitions from them begin too low, in a true metal by some tenths of an eV.", "The lowest plasmon is taken as the first energy at which ε₁ rises through zero with an ε₂ under 2, or under 5 if that zero is sharp."], "values": {"unscreened_plasma_energy_of_free_electrons_eV": 7.45, "least_unscreened_plasma_energy_over_polarisations_eV": 6.88, "polarisation_of_plasmon_and_onset": "in the direction in which the crystal conducts best", "lowest_plasmon_eV": null, "interband_onset_eV": null, "reflectance_percent": {"450 nm": 52, "550 nm": 61, "633 nm": 79, "650 nm": 83}, "permittivity_at_633_nm": {"ε1": -12, "ε2": 5.6}, "interband_ε2": {"0.5 eV": 95, "0.75 eV": 52, "1 eV": 26, "1.25 eV": 12, "1.5 eV": 6.5, "2 eV": 5.2, "3 eV": 8.5, "5 eV": 5.0}, "plasmonic_quality_−ε1/ε2_at_633_nm": 2.1, "colour_CIELAB": {"L*": 84, "a*": 8, "b*": 11, "C*": 13}, "sunlight_absorbed_by_an_opaque_piece_percent": 22, "daylight_through_a_10_nm_film_percent": 44, "width_of_hyperbolic_range_eV": 0.0, "absorption_of_a_small_sphere_in_water_um2_per_um3": {"400 to 700 nm": 26, "700 to 1350 nm": 1.4}, "mean_interband_ε2_from_800_to_2500_nm": 33}, "structure": {"cell": {"a": 9.077, "b": 3.953, "c": 8.728, "beta": 106.28}, "sites": [["Cu", "4i", 0.3199, 0, 0.7593], ["Au", "4i", 0.0056, 0, 0.3227], ["Au", "4i", 0.3275, 0, 0.1128], ["Au", "4i", 0.3354, 0, 0.4457], ["In", "2a", 0, 0, 0]], "relaxed_in": "r²SCAN", "starting_structure": "a calculated one from the Alexandria database"}, "ground_state": {"method": "r²SCAN", "program": "dft", "energy_above_hull_meV_per_atom": 33, "magnetic_order": "none"}, "notes_on_the_results": {"notes": ["The free electrons' plasma energy is 7.45 eV (8.2 at 14° from a, 7.2 along b and 6.9 at 30° from c). The plasmon is given for light polarised in the direction in which the crystal conducts best. That polarisation's ε₁ first rises through zero at 5.73 eV, but with an ε₂ of 4.5 that is too damped to count as a plasmon. With such a loss a zero counts only if its width is under a fifth of its energy, and this one's width is more than that energy. That polarisation has no plasmon up to 21 eV.", "Up to 8 eV, the mean ε₂ of the transitions between bands has a local peak of 8.9 at 2.8 eV. For light polarised in the direction in which the crystal conducts best, the ε₂ of the transitions between bands is already over 1 at 0.3 eV, the lowest energy that is looked at, so no onset is given.", "At 633 nm, depending on the polarisation, the reflectance runs from 77 to 81%, a contrast of 4 points.", "The absorption of a small sphere of it in water has no strong, clear peak between 0.5 and 5 eV, but rises to 81 μm² per μm³ by 5 eV. The sphere's plasmon needs ε₁ near −3.5 and a small ε₂.", "From 6.94 eV to 8 eV, the highest that is looked at, ε₁ is negative for one polarisation and positive for another, and that is the widest of several such stretches. But to count as hyperbolic it has to be larger in size than ε₂ in both, and no such range is 0.05 eV wide. Within that stretch it comes nearest at 7.28 eV, where ε is −0.15 + 4.0i at 47° from a and 0.12 + 3.9i along b."]}, "run_times": {"this_property": ["r²SCAN single point with independent-particle optics (9 atoms, 384 k-points, 192-point k-mesh for the optics, 131 bands, k·p interpolation between the k-points): 2.5 min on 4 vCPUs (Intel Xeon)."]}}